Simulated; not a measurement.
{"material": "amorphous Zn₄₀Sn₃₉Mg₂₁ oxide", "nominal_atomic_percent": {"Mg": 8.79, "O": 58.16, "Sn": 16.32, "Zn": 16.74}, "how_its_cells_were_made": "The learned potential PET-MAD-S 1.6 cooled 6 melts of about 102 atoms (starting temperature 3300 to 3800 K) at 72 to 220 K/ps, with its pressure corrected to DFT's, to 45% of their starting temperature, and then to 300 K in a few ps. VASP, in r²SCAN+rVV10 without spin, then relaxed each glass's atoms and volume at 0 K. Springs kept the hot anions from pairing. So fast a quench leaves more disorder than a real glass has, and the composition may really crystallise or unmix.", "cell": "Number 3 of 6. One cell's values scatter about the glass's.", "atoms_in_the_cell": {"Mg": 9, "O": 60, "Sn": 17, "Zn": 17}, "structure": {"method": "A learned potential's quench, last relaxed in r²SCAN+rVV10 by our DFT code.", "cubic_cell_side_angstrom": 10.657, "positions_angstrom": {"Mg": [[8.3, 4.2, 10.13], [0.68, 5.66, 7.18], [9.75, 10.5, 2.87], [0.41, 5.29, 10.04], [4.7, 9.93, 9.48], [5.78, 3.04, 7.94], [7.38, 0.08, 8.3], [9.52, 8.1, 7.77], [5.73, 4.84, 0.63]], "O": [[9.99, 4.05, 0.47], [0.72, 9.32, 7.58], [9.44, 2.1, 6.2], [0.45, 6.88, 8.85], [7.65, 6.97, 7.25], [1.5, 1.83, 0.43], [8.45, 8.37, 9.51], [0.64, 4.19, 5.71], [0.01, 6.87, 0.76], [2.67, 9.15, 4.95], [8.23, 0.93, 3.97], [2.18, 4.36, 10.11], [4.91, 8.74, 2.88], [3.15, 7.6, 8.42], [10.39, 7.12, 6.31], [5.78, 10.04, 5.27], [4.08, 5.93, 0.24], [2.66, 4.88, 7.42], [3.17, 8.94, 0.17], [6.35, 1.32, 7.18], [4.87, 3.31, 9.81], [0.82, 9.99, 10.24], [5.26, 5.93, 8.25], [5.03, 1.68, 4.63], [3.51, 10.37, 7.89], [8.34, 5.15, 5.06], [7.47, 5.99, 10.3], [1.16, 2.13, 8.12], [5.68, 4.14, 6.26], [3.74, 0.93, 10.44], [9.44, 3.5, 3.01], [9.35, 1.29, 1.38], [8.39, 9.65, 6.8], [1.02, 9.66, 2.3], [3.13, 3.87, 4.83], [8.52, 6.27, 2.27], [0.31, 6.57, 3.63], [7.74, 3.63, 8.29], [5.85, 8.45, 10.63], [6.27, 0.88, 2.03], [2.68, 6.5, 5.38], [5.01, 5.66, 4.26], [6.32, 0.45, 10.02], [5.92, 6.3, 1.94], [2.9, 7.0, 2.45], [0.55, 1.47, 3.28], [3.72, 2.46, 7.64], [10.26, 4.47, 8.41], [3.25, 0.45, 2.66], [7.1, 3.2, 0.74], [9.06, 0.98, 8.96], [2.2, 1.14, 5.73], [1.4, 4.31, 2.38], [4.97, 7.57, 5.91], [8.7, 9.33, 1.42], [10.66, 9.89, 4.7], [4.47, 3.42, 1.87], [6.77, 3.74, 3.42], [5.98, 9.02, 8.01], [7.59, 7.67, 4.42]], "Sn": [[3.81, 7.63, 4.16], [2.25, 10.62, 0.95], [1.58, 8.44, 9.22], [2.17, 3.07, 6.41], [9.62, 2.65, 8.07], [2.79, 2.57, 9.49], [8.74, 7.44, 0.65], [7.0, 5.87, 3.56], [4.84, 3.51, 3.92], [4.31, 5.59, 6.36], [7.87, 2.29, 2.47], [1.77, 0.12, 4.03], [4.49, 7.61, 1.23], [0.25, 2.71, 1.74], [5.45, 1.94, 0.49], [6.85, 8.55, 6.06], [6.61, 7.32, 8.98]], "Zn": [[9.59, 3.57, 4.93], [3.42, 5.74, 9.11], [10.22, 5.34, 2.22], [1.62, 5.19, 4.22], [9.4, 6.86, 4.74], [5.07, 10.66, 3.47], [1.04, 7.73, 2.26], [6.99, 9.99, 0.82], [4.52, 0.83, 6.54], [9.42, 0.24, 5.73], [1.65, 0.29, 7.46], [2.94, 4.69, 1.32], [0.99, 8.41, 5.73], [7.49, 5.0, 6.82], [9.7, 0.07, 10.51], [3.94, 8.73, 7.07], [6.88, 1.14, 5.35]]}}, "density": {"method": "The volume that VASP's r²SCAN+rVV10 gave after the learned potential's quench.", "known_error": "It was 4% from the measured density (root mean square) in 45 oxide glasses and dense films.", "g_per_cm3": 5.91}, "thermal_conductivity": {"method": "Calculated by the harmonic theory of Allen and Feldman, in r²SCAN+rVV10 without spin, by our plane-wave PAW DFT code. That relaxed the cell's atoms again at its volume, to 0.003 eV/Å, and found its force constants by perturbation theory, at 500 eV and Γ. They were interpolated to 4×4×4 wavevectors, with the long-ranged forces of the Born charges. A mode's diffusivity sums its couplings to the others by the heat flux, and we gave that sum's delta function a Gaussian's standard deviation of 1.1 meV, which is four spacings of the lower half of the modes. The modes have Bose–Einstein statistics, and the structure is frozen at every temperature. Anharmonicity, the long free paths of sound waves, any electrons' heat and a film's interfaces are left out.", "known_error": "It usually reads low, and it failed its check on films. For about 55 bulk oxide glasses at room temperature, it gave a median 0.8 of the measured value, and 0.65 to 1.1 for eight in ten. About a quarter of those were measured as diffusivities, which we multiplied by our own heat capacities. For 19 oxide and nitride films the median was 0.8 too, but that range was 0.5 to 1.6, and it predicted the changes between one laboratory's films no better than assuming none. In–Zn and In–Ga–Zn oxides read 0.45 to 0.75, and no oxide of Hf or Zr could be checked. Other temperatures are nearly unchecked, and the cold values can be much lower still, as Si₃N₄'s was at 100 K.", "cautions": ["Some of these results are doubtful; see the notes after them."], "at_300_k_w_per_m_k": 0.875, "along_x_y_and_z_at_300_k_w_per_m_k": [0.828, 0.897, 0.902], "by_temperature_w_per_m_k": {"100 K": 0.461, "150 K": 0.626, "200 K": 0.741, "250 K": 0.821, "300 K": 0.875, "400 K": 0.942, "500 K": 0.977, "600 K": 0.998}, "notes_on_the_results": {"cautions": ["In this cell, the Bragg reflections are near or over our limit for a glass, so there may be some crystalline order."]}}, "dielectric_response": {"method": "Perturbation theory in r²SCAN+rVV10 by our DFT code, on a shifted 2×2×2 mesh, with the ions' part from the harmonic modes at Γ. One soft mode can dominate that part in a cell.", "known_error": "These weren't themselves checked against measurements. In 356 oxide cells both constants were a median 2% above those of a method in VASP, whose static constant erred by about 25% against measured oxides. That one was 1.6 to 1.8 times too high for five of nine films with much La or Zr, and only 0.4 to 0.6 of the four highest measured constants, those of Nb₂O₅, SrTa₂O₆, LaLuO₃ and a bismuth borate.", "electronic_dielectric_constant": 4.09, "static_dielectric_constant": 14.6, "mean_born_charges_e": {"Mg": 2.15, "O": -2.06, "Sn": 3.95, "Zn": 2.17}}, "notes_on_the_results": {"remarks": ["1 of the 6 melts showed Bragg peaks at first, and ended amorphous only when cooled again, faster."]}, "run_times": ["r²SCAN+rVV10 relaxation, perturbation theory with a field and Allen–Feldman sums in our DFT code (103 atoms): 603 s on 16 vCPUs (AMD EPYC)."]}